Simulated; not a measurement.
{"formula": "Fr2PuO5", "space_group": "P4/mmm", "property": "relaxed structure and formation energy", "method": {"name": "r²SCAN+U (U = 1 eV on Pu)", "program": "dft", "known_error": "On 18 oxides and halides of Np and Pu in our tests, each left out of the fit of its elements' energies, it missed measured formation enthalpies by 0.04 eV per atom on average, but, partly against estimated enthalpies, it put some halides 0.05 to 0.27 too low."}, "notes": ["DFT took every step of the relaxation. No distortion of lower symmetry was looked for, except any that an order of spins or orbitals brings, so the crystal may be unstable against one.", "The values with spin–orbit coupling rest on a further run, with no atom moved and the spins started along c. All the others leave it out.", "The hull is built from a list of measured and predicted phases of these elements, in the same method. Most of those were relaxed by a learned potential and then loosely by DFT, which in a few left the potential's cell as it was.", "The energies of the metals with a U, and of O₂, F₂ and Cl₂, each have a shift that is fitted to measured formation enthalpies.", "The density takes Pu's mass number as 244.", "The states at the Fermi level are averaged over about 0.1 eV.", "A label such as O1 counts that element's sites, in the structure's order.", "The formation energy is relative to bcc Fr (a calculated form, as the solid has never been made), Pu's fitted energy and O₂'s fitted energy.", "Our list of phases has no other structure of this formula, so none was compared.", "Nearly all the compounds of Fr from which the hull is built are copies of like elements' compounds, so a missing competing phase is likelier than usual.", "The moments on plutonium are the spins alone, without the orbital moment, which opposes the spin and is usually as large or larger. The real moments on plutonium, and their order, may be quite different, or they may vanish.", "Francium and plutonium have no stable isotopes, so this crystal is radioactive.", "The formation energy isn't corrected for spin–orbit coupling.", "r²SCAN+U can choose the wrong magnetic order, or give one to a crystal that really has none."], "caution": "Some of these results are doubtful; see the notes after them.", "structure": {"cell": {"a": 6.79, "c": 4.389}, "sites": [["Fr", "2e", 0, 0.5, 0.5], ["Pu", "1a", 0, 0, 0], ["O", "1b", 0, 0, 0.5], ["O", "4j", 0.194, 0.194, 0]], "relaxed_in": "r²SCAN+U (U = 1 eV on Pu)", "before_relaxation": {"source": "a guess, made by putting other elements into another crystal's structure, with its cell estimated from like compounds, by learned potentials and a fit to DFT's volumes", "space_group": "P4/mmm", "cell": {"a": 6.962, "c": 4.398}, "sites": [["Fr", "2e", 0, 0.5, 0.5], ["Pu", "1a", 0, 0, 0], ["O", "1b", 0, 0, 0.5], ["O", "4j", 0.1946, 0.1946, 0]]}}, "values": {"formation_energy_eV_per_atom": -2.013, "energy_above_hull_meV_per_atom": 89, "band_gap_eV": 0.0, "states_at_fermi_level_per_eV_per_atom": 0.48, "unenhanced_sommerfeld_coefficient_mJ_per_K2_per_mol_of_atoms": 1.13, "density_g_per_cm3": 6.32, "volume_Å3_per_atom": 25.29, "magnetic_order": "antiferromagnetic", "kind_of_order_is_decided_in_this_method": false, "net_moment_μB_per_formula_unit": 0.0, "band_gap_with_spin_orbit_eV": 0.0, "states_at_fermi_level_with_spin_orbit_per_eV_per_atom": 0.31, "dimensions_of_bonding": 3, "is_polar": false, "nearest_neighbours_Å": {"Pu–O": 1.86, "Fr–O": 3.3}, "neighbours": {"Fr": "10 O (8 at 3.30 and 2 at 3.39 Å)", "Pu": "6 O (4 at 1.86 and 2 at 2.19 Å) [PuO₆ octahedron, uneven bonds]", "O1": "2 Pu at 2.19 Å (180° apart) and 4 Fr at 3.39 Å", "O2": "1 Pu at 1.86 Å and 4 Fr at 3.30 Å"}, "lowest_mixture_of_other_formulas": [{"formula": "Fr2PuO4", "space_group": "I4/mmm", "share_of_atoms": 0.625, "formation_energy_eV_per_atom": -2.378, "structure_is_by_analogy": true}, {"formula": "Fr2Pu2O7", "space_group": "C2/m", "share_of_atoms": 0.196, "formation_energy_eV_per_atom": -2.525, "structure_is_by_analogy": true}, {"formula": "Fr(O2)2", "space_group": "Cmce", "share_of_atoms": 0.179, "formation_energy_eV_per_atom": -0.67, "structure_is_by_analogy": true}], "energy_above_that_mixture_meV_per_atom": 89}, "notes_on_the_results": {"notes": ["Through its 6 O, Pu shares corners with 2 Pu (Pu–O–Pu 180°). That count leaves out Fr.", "The relaxed crystal is itself among the listed phases, one built by analogy with a form of Cs₂PuO₅.", "The magnetic order is undecided, since the lowest states are too close to rank with confidence.", "Occupations of the f shells' natural orbitals, out of 1 for each spin, with U = 1 eV on Pu: Pu, majority 0.99, 0.58 × 2, 0.31, 0.26, 0.22 × 2 and minority 0.45 × 2, 0.26, 0.25, 0.24 × 2, 0.00. These 5f orbitals are found without spin–orbit coupling, which would mix them, so the real states are combinations of them.", "The electrons with a U may settle in several states, and this is the lowest that a search found in this cell.", "The crystal comes out as a metal with its U, which suits insulators: a U favours moments, and an order of charges or orbitals that would open a gap can be missed."]}, "run_times": {"relaxation_and_ground_state": ["r²SCAN+U single point, 27 runs: from 21 s (16 atoms, 12 k-points, spin-polarised, light settings) to 2.2 min (16 atoms, 64 k-points, spin-polarised, light settings) on 4 vCPUs (Intel Xeon), summing to 21 min.", "r²SCAN+U single point, 4 runs (spin-polarised): from 44 s to 1.9 min (both of those: 32 atoms, 32 k-points, light settings) on 16 vCPUs (Intel Xeon), summing to 4.5 min.", "r²SCAN+U search for the lowest filling of the orbitals, 2 runs (spin-polarised, light settings): 22 s (8 atoms, 16 k-points) and 26 s (16 atoms, 8 k-points) on 4 vCPUs (Intel Xeon).", "r²SCAN+U relaxation, 4 runs (8 atoms, spin-polarised): from 59 s (180 k-points, 5 steps) to 99 s (180 k-points, 7 steps) on 16 vCPUs, summing to 5.4 min.", "r²SCAN+U single point with band energies (16 atoms, 216 k-points, bands at 129 k-points, spin-polarised): 84 s on 16 vCPUs (Intel Xeon).", "r²SCAN+U single point with density of states (16 atoms, 64 k-points, 512-point k-mesh for the density of states, spin-polarised): 60 s on 16 vCPUs (Intel Xeon).", "r²SCAN+U+SOC single point with density of states (16 atoms, 64 k-points, 512-point k-mesh for the density of states): 14 min on 16 vCPUs (Intel Xeon).", "Together these used 8.4 vCPU-hours."]}}